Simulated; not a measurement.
{"formula": "Y5As4P", "space_group": "I4/m", "property": "electric field gradients and quadrupole couplings", "method": {"name": "r²SCAN", "program": "dft", "known_error": "In our tests on 74 crystals, 83 quadrupole couplings of various elements lay typically 10% from the measured ones, and within 25% four times in five, though small ones can be far off."}, "notes": ["The gradients are for atoms at rest. Vzz is the tensor's principal value of largest size. A coupling is the size of eQVzz/h, for the isotope's tabulated quadrupole moment Q (Stone, IAEA, INDC(NDS)-0833, 2021). A site's number counts its element's sites in the structure's order."], "caution": "Some of these results are doubtful; see the notes after them.", "values": {"sites": {"Y1": {"Vzz_1e21_V_per_m2": 0.66, "asymmetry": 0.0}, "Y2": {"Vzz_1e21_V_per_m2": -0.1, "asymmetry": 0.22}, "As": {"Vzz_1e21_V_per_m2": 0.4, "asymmetry": 0.17, "Vzz_axis": "at right angles to c (towards a neighbouring Y)", "isotope": "75As", "quadrupole_coupling_size_MHz": 3.02, "highest_NQR_line_MHz": 1.52}, "P": {"Vzz_1e21_V_per_m2": 0.36, "asymmetry": 0.0}}}, "structure": {"cell": {"a": 9.164, "c": 5.798}, "sites": [["Y", "2a", 0, 0, 0], ["Y", "8h", 0.2037, 0.4013, 0], ["As", "8h", 0.0991, 0.7, 0], ["P", "2b", 0, 0, 0.5]], "relaxed_in": "r²SCAN", "starting_structure": "a calculated one from the Alexandria database"}, "ground_state": {"method": "r²SCAN", "program": "dft", "energy_above_hull_meV_per_atom": 3, "magnetic_order": "none"}, "notes_on_the_results": {"notes": ["By Löwdin's projections, As's p orbital along the axis of Vzz holds 1.36 electrons, and the two across it 1.36 each on average. These counts move charge from anions to cations, so they compare only between sites with like neighbours, and to about 0.03 electron. In our tests an imbalance of under 0.2 electron followed the gradient poorly.", "At Y1, Y2 and P, a coarser mesh of k-points may change the gradient by up to a quarter, or by 0.04 × 10²¹ V/m² where it is small."]}, "run_times": {"this_property": ["r²SCAN single point with electric field gradients, 2 runs (10 atoms): 10 s (768 k-points) and 21 s (2,048 k-points) on 16 vCPUs (AMD EPYC).", "r²SCAN single point (10 atoms, 360 k-points): 30 s on 4 vCPUs (AMD EPYC).", "Together these used 10 vCPU-minutes."]}}